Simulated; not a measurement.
{"formula": "Ba3Fe2Ga2Al2O12", "space_group": "P2_1", "property": "Bader charges", "method": {"name": "r²SCAN+U (U = 2.5 eV on Fe), with Bader's analysis of the density", "program": "our DFT code", "known_error": "In our tests on over 100 crystals, our DFT code's and VASP's mean charges of an element differed by 0.01 e in the median, and by about 0.3 e at most, in perchlorates, where our DFT code's match a calculation with all the electrons."}, "notes": ["Sites are numbered by element in the order of the structure's list, and are given only where an element's atoms differ by 0.05 e or more.", "A Bader charge is not an oxidation state: in a salt it's usually smaller, and in an alloy it also counts how the atoms share the space.", "Our own script averages the atoms' charges, and gives any maximum of the density on a bond between two like atoms of a non-metal or metalloid to those atoms.", "The remaining notes are on the crystal's structure and ground state.", "In our tests on oxides, the gap in r²SCAN with a U missed measured ones by 0.5 eV on average, and was about as often too wide as too narrow.", "r²SCAN+U can choose the wrong magnetic order, or give one to a crystal that really has none."], "caution": "The crystal's structure or ground state is in some doubt; see the notes after the results.", "values": {"mean_charges_e": {"Ba": 1.64, "Fe": 1.8, "Ga": 1.91, "Al": 2.56, "O": -1.45}, "charges_of_unlike_sites_e": {"O1": -1.54, "O2": -1.53, "O3": -1.51, "O4": -1.33, "O5": -1.69, "O6": -1.34, "O7": -1.49, "O8": -1.35, "O9": -1.49, "O10": -1.33, "O11": -1.34, "O12": -1.51}, "mean_basin_volumes_Å3": {"Ba": 25.5, "Fe": 10.0, "Ga": 9.0, "Al": 3.6, "O": 17.2}}, "structure": {"cell": {"a": 9.274, "b": 8.824, "c": 9.251, "beta": 119.59}, "sites": [["Ba", "2a", 0.0004, 0.0139, 0.0009], ["Ba", "2a", 0.3315, 0.9879, 0.6595], ["Ba", "2a", 0.3364, 0.5, 0.672], ["Fe", "2a", 0.3403, 0.199, 0.0146], ["Fe", "2a", 0.3303, 0.6936, 0.3422], ["Ga", "2a", 0.0159, 0.304, 0.6768], ["Ga", "2a", 0.3261, 0.7979, 0.006], ["Al", "2a", 0.0106, 0.6948, 0.6728], ["Al", "2a", 0.3127, 0.301, 0.333], ["O", "2a", 0.0749, 0.5051, 0.7163], ["O", "2a", 0.0907, 0.763, 0.5471], ["O", "2a", 0.1018, 0.781, 0.87], ["O", "2a", 0.118, 0.7799, 0.2304], ["O", "2a", 0.2061, 0.2007, 0.4154], ["O", "2a", 0.218, 0.2077, 0.7821], ["O", "2a", 0.2282, 0.283, 0.1163], ["O", "2a", 0.3534, 0.9959, 0.0789], ["O", "2a", 0.2838, 0.4923, 0.3654], ["O", "2a", 0.422, 0.6903, 0.2015], ["O", "2a", 0.4366, 0.7604, 0.8904], ["O", "2a", 0.4729, 0.7591, 0.5611]], "relaxed_in": "r²SCAN+U (U = 2.5 eV on Fe)", "starting_structure": "a calculated one from the Materials Project"}, "ground_state": {"method": "r²SCAN+U", "program": "our DFT code", "energy_above_hull_meV_per_atom": 32, "magnetic_order": "antiferromagnetic"}, "notes_on_the_results": {"notes": ["The remaining notes are on the crystal's structure and ground state.", "The crystal's relaxation moved far from the starting structure."]}, "run_times": {"this_property": ["Our DFT code, r²SCAN+U single point with Bader charges (42 atoms, 64 k-points, spin-polarised): 6.0 min on 16 vCPUs (AMD EPYC)."]}}